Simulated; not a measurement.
{"formula": "CaY2Pt9", "space_group": "R-3m", "property": "plasma frequency and Fermi velocity", "method": {"name": "r²SCAN", "program": "The DFT code and BoltzTraP2 26.3.1", "known_error": "In our tests on 28 metals, its plasma frequencies missed the measured ones by 13% in the median and were mostly too high, most of all in the magnets Fe and FeSn, at 1.7 and 2.6 times the measured."}, "notes": ["BoltzTraP2 interpolated the bands from 663 irreducible k-points. The sums over the Fermi surface are at 300 K, without spin–orbit coupling. The plasma frequency is Drude's, unscreened. All electrons are taken to have one mean free path λ, which isn't calculated. Correlations that make electrons heavier are left out."], "structure": {"cell": {"a": 5.385, "c": 26.368}, "sites": [["Ca", "3a", 0, 0, 0], ["Y", "6c", 0, 0, 0.1391], ["Pt", "3b", 0, 0, 0.5], ["Pt", "6c", 0, 0, 0.3327], ["Pt", "18h", 0.1643, 0.8357, 0.2481]], "relaxed_in": "r²SCAN", "starting_structure": "a calculated one from the Alexandria database"}, "values": {"plasma_frequency_eV": 3.67, "rms_fermi_velocity_1e5_m_per_s": 3.63, "resistivity_times_mean_free_path_1e-16_ohm_m2": 14.3, "lowest_plasma_frequency_eV": 2.9, "highest_plasma_frequency_eV": 4.0, "resistivity_times_mean_free_path_along_best_axis_1e-16_ohm_m2": 12.5, "resistivity_times_mean_free_path_along_worst_axis_1e-16_ohm_m2": 20.0}, "ground_state": {"method": "r²SCAN", "program": "dft", "energy_above_hull_meV_per_atom": 46, "magnetic_order": "none"}, "notes_on_the_results": {"notes": ["The plasma frequency is 4.00 eV in the ab plane and 2.90 along c, with a root mean square of 3.67. On their own k-mesh, these sums have 0.72 states per eV and atom at the Fermi level.", "The resistivity times λ is 12.5 × 10⁻¹⁶ Ω m² in the ab plane and 20.0 along c, with a harmonic mean of 14.3."]}, "run_times": {"this_property": ["r²SCAN single point with band energies (12 atoms, 242 k-points, bands at 48 k-points): 31 s on 4 vCPUs (Intel Xeon).", "r²SCAN single point with band energies, 6 runs (12 atoms, 242 k-points): from 19 s (bands at 98 k-points) to 79 s (bands at 663 k-points) on 16 vCPUs (Intel Xeon), summing to 4.1 min.", "BoltzTraP2, band interpolation and Boltzmann transport, 4 runs (12 atoms, 8 bands): from 4 s (48 irreducible k-points) to 5 s (663 irreducible k-points) on 4 vCPUs (Intel Xeon), summing to 17 s.", "Together these used 69 vCPU-minutes."]}}